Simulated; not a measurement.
{"formula": "Y6CN2", "space_group": "C2/m", "property": "vacancy", "of": {"defect": "N vacancy", "charge": 0}, "method": {"name": "r²SCAN+rVV10 supercell, relaxed in a fixed cell", "program": "dft", "known_error": "In 25 pure metals the vacancy's energy was 0.3 eV from the measured one on average and up to 1.1 eV off; no alloy or metallic compound was checked, and of magnetic compounds only two oxides, whose O vacancies were 0.3 and 0.9 eV too high."}, "notes": ["It is in an antiferromagnetic supercell of 54 atoms that repeats every 10.6 Å.", "In the compound the chemical potential of N is at most its element's, and wherever it is lower, the vacancy costs less by as much."], "caution": "The crystal's structure or ground state is in some doubt; see the notes after the results.", "structure": {"cell": {"a": 13.415, "b": 3.548, "c": 8.554, "beta": 106.98}, "sites": [["Y", "4i", 0.0372, 0, 0.2995], ["Y", "4i", 0.2966, 0, 0.3711], ["Y", "4i", 0.368, 0, 0.9626], ["C", "2a", 0, 0, 0], ["N", "4i", 0.3315, 0, 0.6621]], "relaxed_in": "r²SCAN+rVV10", "starting_structure": "a calculated one from the Alexandria database"}, "values": {"formation_energy_with_its_atom_put_in_its_element_eV": 4.32, "the_same_with_no_atom_moved_eV": 4.57, "element_as": "N₂ molecules", "change_of_net_moment_muB": 0.7}, "ground_state": {"method": "r²SCAN+rVV10", "program": "dft", "energy_above_hull_meV_per_atom": 40, "magnetic_order": "antiferromagnetic"}, "notes_on_the_results": {"notes": ["Relaxing moves the nearest atoms: 6 Y by 0.10 Å outwards on average.", "A learned potential (PET-OMat) gave DFT its first guess, and found no other low minimum by pushing the atoms around this vacancy.", "The remaining notes are on the crystal's structure and ground state.", "Only some starts reach its moments, and DFT often gives such a metal moments that the real one lacks, so this one's may not be real."]}, "run_times": {"this_property": ["The learned potential PET-OMat, relaxations of a supercell with a vacancy (53 atoms, 1 defect position): 21 s on 16 vCPUs (AMD EPYC).", "r²SCAN+rVV10 relaxation in a fixed cell, 2 runs (16 k-points, spin-polarised, 4 steps): 1.8 min (54 atoms) and 1.9 min (53 atoms) on 16 vCPUs (Intel Xeon).", "r²SCAN+rVV10 single point, 4 runs (spin-polarised): from 14 s (18 atoms, 48 k-points) to 14 min (53 atoms, 144 k-points) on 16 vCPUs (Intel Xeon), summing to 16 min.", "Together these used 5.5 vCPU-hours.", "Its runs, timed or not, include those on the perfect crystal, but not any shared ones behind its element's energy."]}}